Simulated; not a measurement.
{"formula": "AgCuGeSe3", "space_group": "Cc", "property": "quasiparticle band gap", "method": {"name": "G₀W₀ from HSE06 with the DFT code's correction for the incomplete basis, without phonons or spin–orbit coupling", "program": "The DFT code, with the basis correction from", "known_error": "In our tests on 40 compounds of Cu, G₀W₀ from HSE06 with the basis correction and the self-energy's diagonal alone missed 27 measured band gaps by 0.2 eV on average (by 5% in the median) and by 0.9 at worst, and was too wide in 20 and too narrow in 7. It lay from 0.15 eV above to 0.96 eV above the 13 measured optical gaps, which excitons can lower, and differed from them by 14% in the median. Spin–orbit coupling was included in 1 of those tests."}, "notes": ["Coordinates of k are in the reciprocal axes of the conventional cell."], "values": {"band_gap_eV": 0.52, "gap_type": "indirect, but nearly direct", "valence_top_at": "near k = (0, 0.13, 0)", "conduction_bottom_at": "Γ", "least_direct_gap_eV": 0.58, "least_direct_gap_at": "near k = (0, 0.06, 0)", "numerical_error_eV": 0.25, "quasiparticle_weight_at_valence_top": 0.71, "quasiparticle_weight_at_conduction_bottom": 0.74, "gap_between_the_same_states_in_HSE06_eV": 0.35, "gap_between_the_same_states_with_bare_exchange_eV": 5.7}, "structure": {"cell": {"a": 7.029, "b": 12.172, "c": 7.079, "beta": 111.36}, "sites": [["Ag", "4a", 0, 0.2505, 0], ["Cu", "4a", -0.0023, 0.0849, 0.4864], ["Ge", "4a", 0.0222, 0.417, 0.5151], ["Se", "4a", 0.3703, 0.0724, 0.6349], ["Se", "4a", 0.3823, 0.4305, 0.6252], ["Se", "4a", 0.4028, 0.2474, 0.103]], "relaxed_in": "r²SCAN", "starting_structure": "a calculated one from the Materials Project"}, "ground_state": {"method": "r²SCAN", "program": "dft", "energy_above_hull_meV_per_atom": 20, "band_gap_eV": 0.09, "magnetic_order": "none"}, "notes_on_the_results": {"notes": ["At their nearest, the two edges' k-points lie 0.07 Å⁻¹ apart.", "On 24 k-points, with the screening and the empty bands cut off at 100 eV, G₀W₀'s gap is an unconverged 0.30 eV between the final edge states. Extrapolating the mesh, from 8 and 24 points, changes that by +0.05 eV. The DFT code's own correction for the incomplete basis, taken from two further runs on that finer mesh, one without it and one with it and with the program's own choice of bands and screening cutoff, changes it by +0.17 eV. An edge lies between the mesh's points, where the correction is interpolated. The numerical error is about ±0.25 eV, mostly from the basis. The basis's share of that error isn't measured for this crystal, but is taken as 40% of the correction, and at least 0.25 eV.", "The compact d levels of Ag and Cu converge very slowly with the basis in GW, so where they form a band edge, the gap rests on the DFT code's correction for that basis, and may be off by a few tenths of an eV.", "Spin–orbit coupling takes r²SCAN's least direct gap from 0.15 to 0.11 eV, too narrow to rule out an inversion of the bands, so its effect isn't estimated.", "As is usual, this G₀W₀ takes only the self-energy's diagonal, and linearises the quasiparticle equation. The weights Z are from the runs without the basis correction.", "The DFT code gives the quasiparticle levels and their correction for the basis, and our own scripts extrapolate them in k-points and interpolate them onto a denser mesh of k-points."]}, "run_times": {"this_property": ["G₀W₀@HSE06 quasiparticle energies with their ground state (12 atoms, 2×2×2 k-mesh, 740 bands, 100 eV screening cutoff): 1.8 min on 4 vCPUs (AMD EPYC).", "G₀W₀@HSE06 quasiparticle energies with their ground state (12 atoms, 24 k-points, 740 bands, 100 eV screening cutoff): 93 s on 16 vCPUs (AMD EPYC).", "r²SCAN single point with band energies, 3 runs (12 atoms): from 26 s (63 k-points, bands at 9 k-points) to 31 s (84 k-points, bands at 4 k-points) on 4 vCPUs (AMD EPYC), summing to 86 s.", "G₀W₀@HSE06 quasiparticle energies without the basis correction, with their ground state (12 atoms, 24 k-points, 740 bands, 100 eV screening cutoff): 4.9 min on 4 vCPUs (Intel Xeon).", "G₀W₀@HSE06 quasiparticle energies with the basis correction, with their ground state (12 atoms, 24 k-points, 482 bands, 101 eV screening cutoff): 5.0 min on 4 vCPUs (Intel Xeon).", "r²SCAN+SOC single point with band energies, 2 runs (12 atoms, 63 k-points): 36 s (bands at 9 k-points) and 77 s (with a search for the band edges over many further k-points) on 16 vCPUs (AMD EPYC).", "Together these used 1.8 vCPU-hours."]}}